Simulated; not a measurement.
{"series": "Core levels of the products of the adsorption of GaMe3 on Ru(0001)", "what_changes": "how the surface is ended", "about": "These values are gathered from the members' own records, and the series may have further members that aren't given here. A pair of members is compared in the methods that have both. The methods disagree on it if two put it in opposite orders, each by more than any stated margin, and it's otherwise too close to tell if one is within that margin. Signs are counted likewise. A percentage is null where the mean size is within the margin. Agreement between methods doesn't show that they're right.", "quantities": [{"quantity": "Ga 2p3/2 binding energy from the Fermi level, in eV", "methods_and_checks": ["Plane-wave PAW DFT in VASP 6.6.1, as the difference of total energies with and without a core hole, corrected on a surface for the hole's periodic images. Each functional takes the same structure, which r²SCAN+rVV10 in our DFT code relaxed, mostly from a learned potential's proposal. Each element's binding energies are tied to one measured line, so the functionals' agreement on their size shows little, and it's their changes between members that test them. The runs have a frozen core, and on our test molecules r²SCAN's 2p shifts of Al, Si, P and S were on average 6 to 7% larger than all-electron PySCF's, by up to 0.6 eV, and some metals' were off by as large a share or more. A small shift whose initial- and final-state parts nearly cancel can be off by a larger one. A member with unlike atoms of an element gives the sort that its note names. Unless the quantity names an element, that atom can be of another element from one member to the next, as the one that binds comes first. Outside metals each face has its own zero, its vacuum level, so a change of binding energy between faces includes that of their potentials, and spectra wouldn't show it as it stands. Members can differ in their site and coverage, and their own records have the known errors."], "members": [{"member": "bare Ru(0001)", "note": "2p3/2 of Ga in CH3Ga, bonded to C, and to 3 Ru of the surface; its sort is unchecked against measurements", "r²SCAN": 1116.04, "RPBE": 1116.08, "PBEsol": 1116.07}, {"member": "Ru(0001), with a quarter layer of O in hcp hollows (2×2)", "note": "2p3/2 of Ga in CH3Ga, bonded to C, and to 3 Ru of the surface; its sort is unchecked against measurements", "r²SCAN": 1116.22, "RPBE": 1116.23, "PBEsol": 1116.2}], "agreement": {"margin": 0.1, "all methods": {"on_each_member's_sign": {"agree": 2, "disagree": 0}, "on_each_pair's_order": {"agree": 1, "disagree": 0}}, "RPBE against r²SCAN": {"on_each_member's_sign": {"agree": 2, "disagree": 0}, "on_each_pair's_order": {"agree": 1, "disagree": 0}, "mean_difference": 0.025, "mean_absolute_difference_as_percent_of_the_mean_size": 0.0, "mean_absolute_difference_in_changes_between_members_as_percent_of_their_mean_size": 16.7}, "PBEsol against r²SCAN": {"on_each_member's_sign": {"agree": 2, "disagree": 0}, "on_each_pair's_order": {"agree": 1, "disagree": 0}, "mean_difference": 0.005, "mean_absolute_difference_as_percent_of_the_mean_size": 0.0, "mean_absolute_difference_in_changes_between_members_as_percent_of_their_mean_size": 27.8}}}, {"quantity": "shift from free GaMe3's Ga bonded to 3 C, in eV", "methods_and_checks": ["Plane-wave PAW DFT in VASP 6.6.1, as the difference of total energies with and without a core hole, corrected on a surface for the hole's periodic images. Each functional takes the same structure, which r²SCAN+rVV10 in our DFT code relaxed, mostly from a learned potential's proposal. Each element's binding energies are tied to one measured line, so the functionals' agreement on their size shows little, and it's their changes between members that test them. The runs have a frozen core, and on our test molecules r²SCAN's 2p shifts of Al, Si, P and S were on average 6 to 7% larger than all-electron PySCF's, by up to 0.6 eV, and some metals' were off by as large a share or more. A small shift whose initial- and final-state parts nearly cancel can be off by a larger one. A member with unlike atoms of an element gives the sort that its note names. Unless the quantity names an element, that atom can be of another element from one member to the next, as the one that binds comes first. Outside metals each face has its own zero, its vacuum level, so a change of binding energy between faces includes that of their potentials, and spectra wouldn't show it as it stands. Members can differ in their site and coverage, and their own records have the known errors."], "members": [{"member": "bare Ru(0001)", "note": "2p3/2 of Ga in CH3Ga, bonded to C, and to 3 Ru of the surface; counted from free GaMe3's Ga bonded to 3 C; its sort is unchecked against measurements", "r²SCAN": -2.07, "RPBE": -2.07, "PBEsol": -1.83}, {"member": "Ru(0001), with a quarter layer of O in hcp hollows (2×2)", "note": "2p3/2 of Ga in CH3Ga, bonded to C, and to 3 Ru of the surface; counted from free GaMe3's Ga bonded to 3 C; its sort is unchecked against measurements", "r²SCAN": -1.73, "RPBE": -1.75, "PBEsol": -1.57}], "agreement": {"margin": 0.1, "all methods": {"on_each_member's_sign": {"agree": 2, "disagree": 0}, "on_each_pair's_order": {"agree": 1, "disagree": 0}}, "RPBE against r²SCAN": {"on_each_member's_sign": {"agree": 2, "disagree": 0}, "on_each_pair's_order": {"agree": 1, "disagree": 0}, "mean_difference": -0.01, "mean_absolute_difference_as_percent_of_the_mean_size": 0.5, "mean_absolute_difference_in_changes_between_members_as_percent_of_their_mean_size": 5.9}, "PBEsol against r²SCAN": {"on_each_member's_sign": {"agree": 2, "disagree": 0}, "on_each_pair's_order": {"agree": 1, "disagree": 0}, "mean_difference": 0.2, "mean_absolute_difference_as_percent_of_the_mean_size": 10.5, "mean_absolute_difference_in_changes_between_members_as_percent_of_their_mean_size": 23.5}}}, {"quantity": "C 1s binding energy from the Fermi level, in eV", "methods_and_checks": ["Plane-wave PAW DFT in VASP 6.6.1, as the difference of total energies with and without a core hole, corrected on a surface for the hole's periodic images. Each functional takes the same structure, which r²SCAN+rVV10 in our DFT code relaxed, mostly from a learned potential's proposal. Each element's binding energies are tied to one measured line, so the functionals' agreement on their size shows little, and it's their changes between members that test them. The runs have a frozen core, and on our test molecules r²SCAN's 2p shifts of Al, Si, P and S were on average 6 to 7% larger than all-electron PySCF's, by up to 0.6 eV, and some metals' were off by as large a share or more. A small shift whose initial- and final-state parts nearly cancel can be off by a larger one. A member with unlike atoms of an element gives the sort that its note names. Unless the quantity names an element, that atom can be of another element from one member to the next, as the one that binds comes first. Outside metals each face has its own zero, its vacuum level, so a change of binding energy between faces includes that of their potentials, and spectra wouldn't show it as it stands. Members can differ in their site and coverage, and their own records have the known errors."], "members": [{"member": "bare Ru(0001)", "note": "1s of C in CH3, bonded to 3 H, and to 3 Ru of the surface; its sort is unchecked against measurements", "r²SCAN": 284.15, "RPBE": 284.22, "PBEsol": 284.27}, {"member": "Ru(0001), with a quarter layer of O in hcp hollows (2×2)", "note": "1s of C in CH3, bonded to 3 H, and to Ru of the surface; its sort is unchecked against measurements", "r²SCAN": 282.42, "RPBE": 282.55, "PBEsol": 282.58}], "agreement": {"margin": 0.1, "all methods": {"on_each_member's_sign": {"agree": 2, "disagree": 0}, "on_each_pair's_order": {"agree": 1, "disagree": 0}}, "RPBE against r²SCAN": {"on_each_member's_sign": {"agree": 2, "disagree": 0}, "on_each_pair's_order": {"agree": 1, "disagree": 0}, "mean_difference": 0.1, "mean_absolute_difference_as_percent_of_the_mean_size": 0.0, "mean_absolute_difference_in_changes_between_members_as_percent_of_their_mean_size": 3.5}, "PBEsol against r²SCAN": {"on_each_member's_sign": {"agree": 2, "disagree": 0}, "on_each_pair's_order": {"agree": 1, "disagree": 0}, "mean_difference": 0.14, "mean_absolute_difference_as_percent_of_the_mean_size": 0.0, "mean_absolute_difference_in_changes_between_members_as_percent_of_their_mean_size": 2.3}}}, {"quantity": "shift from free GaMe3's C bonded to 3 H and Ga, in eV", "methods_and_checks": ["Plane-wave PAW DFT in VASP 6.6.1, as the difference of total energies with and without a core hole, corrected on a surface for the hole's periodic images. Each functional takes the same structure, which r²SCAN+rVV10 in our DFT code relaxed, mostly from a learned potential's proposal. Each element's binding energies are tied to one measured line, so the functionals' agreement on their size shows little, and it's their changes between members that test them. The runs have a frozen core, and on our test molecules r²SCAN's 2p shifts of Al, Si, P and S were on average 6 to 7% larger than all-electron PySCF's, by up to 0.6 eV, and some metals' were off by as large a share or more. A small shift whose initial- and final-state parts nearly cancel can be off by a larger one. A member with unlike atoms of an element gives the sort that its note names. Unless the quantity names an element, that atom can be of another element from one member to the next, as the one that binds comes first. Outside metals each face has its own zero, its vacuum level, so a change of binding energy between faces includes that of their potentials, and spectra wouldn't show it as it stands. Members can differ in their site and coverage, and their own records have the known errors."], "members": [{"member": "bare Ru(0001)", "note": "1s of C in CH3, bonded to 3 H, and to 3 Ru of the surface; counted from free GaMe3's C bonded to 3 H and Ga; its sort is unchecked against measurements", "r²SCAN": -0.38, "RPBE": -0.47, "PBEsol": -0.23}, {"member": "Ru(0001), with a quarter layer of O in hcp hollows (2×2)", "note": "1s of C in CH3, bonded to 3 H, and to Ru of the surface; counted from free GaMe3's C bonded to 3 H and Ga; its sort is unchecked against measurements", "r²SCAN": -1.95, "RPBE": -1.99, "PBEsol": -1.79}], "agreement": {"margin": 0.1, "all methods": {"on_each_member's_sign": {"agree": 2, "disagree": 0}, "on_each_pair's_order": {"agree": 1, "disagree": 0}}, "RPBE against r²SCAN": {"on_each_member's_sign": {"agree": 2, "disagree": 0}, "on_each_pair's_order": {"agree": 1, "disagree": 0}, "mean_difference": -0.065, "mean_absolute_difference_as_percent_of_the_mean_size": 5.6, "mean_absolute_difference_in_changes_between_members_as_percent_of_their_mean_size": 3.2}, "PBEsol against r²SCAN": {"on_each_member's_sign": {"agree": 2, "disagree": 0}, "on_each_pair's_order": {"agree": 1, "disagree": 0}, "mean_difference": 0.155, "mean_absolute_difference_as_percent_of_the_mean_size": 13.3, "mean_absolute_difference_in_changes_between_members_as_percent_of_their_mean_size": 0.6}}}, {"quantity": "shift from the substrate's own line, of a surface atom that the species has changed, in eV", "methods_and_checks": ["Plane-wave PAW DFT in VASP 6.6.1, as the difference of total energies with and without a core hole, corrected on a surface for the hole's periodic images. Each functional takes the same structure, which r²SCAN+rVV10 in our DFT code relaxed, mostly from a learned potential's proposal. Each element's binding energies are tied to one measured line, so the functionals' agreement on their size shows little, and it's their changes between members that test them. The runs have a frozen core, and on our test molecules r²SCAN's 2p shifts of Al, Si, P and S were on average 6 to 7% larger than all-electron PySCF's, by up to 0.6 eV, and some metals' were off by as large a share or more. A small shift whose initial- and final-state parts nearly cancel can be off by a larger one. A member with unlike atoms of an element gives the sort that its note names. Unless the quantity names an element, that atom can be of another element from one member to the next, as the one that binds comes first. Outside metals each face has its own zero, its vacuum level, so a change of binding energy between faces includes that of their potentials, and spectra wouldn't show it as it stands. Members can differ in their site and coverage, and their own records have the known errors."], "members": [{"member": "bare Ru(0001)", "note": "3d5/2 of surface Ru bonded to 9 Ru, and to C of the species; its sort is unchecked against measurements", "r²SCAN": -0.21, "RPBE": -0.2, "PBEsol": -0.18}, {"member": "Ru(0001), with a quarter layer of O in hcp hollows (2×2)", "note": "3d5/2 of surface Ru bonded to 9 Ru, and to C of the species; its sort is unchecked against measurements", "r²SCAN": -0.37, "RPBE": -0.34, "PBEsol": -0.33}], "agreement": {"margin": 0.1, "all methods": {"on_each_member's_sign": {"agree": 2, "disagree": 0}, "on_each_pair's_order": {"agree": 1, "disagree": 0}}, "RPBE against r²SCAN": {"on_each_member's_sign": {"agree": 2, "disagree": 0}, "on_each_pair's_order": {"agree": 1, "disagree": 0}, "mean_difference": 0.02, "mean_absolute_difference_as_percent_of_the_mean_size": 6.9, "mean_absolute_difference_in_changes_between_members_as_percent_of_their_mean_size": 12.5}, "PBEsol against r²SCAN": {"on_each_member's_sign": {"agree": 2, "disagree": 0}, "on_each_pair's_order": {"agree": 1, "disagree": 0}, "mean_difference": 0.035, "mean_absolute_difference_as_percent_of_the_mean_size": 12.1, "mean_absolute_difference_in_changes_between_members_as_percent_of_their_mean_size": 6.2}}}]}